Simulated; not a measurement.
{"material": "amorphous Ga₀.₆Zr₀.₄O₁.₄₆N₀.₁₆ on monolayer WSe₂", "family": "amorphous insulators on monolayer channels", "design": {"channel": "WSe2", "host": "Ga", "guest": "Zr", "share": 0.4, "nitrogen": 0.1}, "what": "one cell of amorphous Ga₀.₆Zr₀.₄O₁.₄₆N₀.₁₆", "formula": "Ga27Zr18N7O66", "method": "Quenched from the melt with the learned potential PET-MAD, which also gave the vibrations, and relaxed with its cell in r²SCAN (our DFT code). The gap with vibrations is from one snapshot, so its difference from the gap at rest is noisy. A gap is at Γ. It passes over one filled level for every 20 anions, and up to as many empty ones that are spread over fewer than ten atoms. The optical permittivity is from r²SCAN in VASP.", "check_against_measurements": {"summary": "This method failed its check, against 20 barriers for holes by photoemission on MoS₂ and WS₂ of one or more layers. A change of insulator was 1.31 eV off (root mean square), where 0.5 was allowed and predicting no change gives 1.28. The values were 1.0 eV off, and the worst, one each of TiO₂ and ZnO, 2.5 eV. Three changes of channel on silica were 0.95 eV off, against 0.57. Six conduction edges by internal photoemission were from 0.4 eV too low to 1.4 eV too high. These figures are from before hydrogen was tethered to the anions in the melt. The channel's gap, which the barrier for electrons subtracts, is unchecked, as are the density, the permittivity and the bonds.", "properties": {}}, "caveats": ["By our own rule, a cell is partly crystallised if its cations' strongest Bragg peak is over half a perfect crystal's. Glassy ones have 0.15 to 0.4 of it, and some lie between.", "The hybrid's gaps of these glasses can miss those of real films by about 2 eV either way. Silica's is 9.9 eV against a measured 8.9 (Afanas'ev and Stesmans, 2000)."], "quench_ps": 14.7, "partly_crystallised": false, "density_g_cm3": 4.989, "optical_permittivity_zz": 4.012, "gap_ev": {"r2scan": 3.437, "hse06": 4.426, "dielectric_dependent_pbe0": 5.156, "dielectric_dependent_pbe0_with_vibrations": 4.956}, "cations": {"Ga": {"anions_around": 4.296, "median_bond_angstrom": 1.895}, "Zr": {"anions_around": 6.056, "median_bond_angstrom": 2.124}}, "largest_force_left_ev_angstrom": 0.027, "structure_from_learned_potential": {"lattice_angstrom": [[11.607, 0.0, 0.0], [0.0, 11.607, 0.0], [0.0, 0.0, 11.607]], "sites_fractional": [["O", 0.2285, 0.6318, 0.3473], ["Zr", 0.3845, 0.348, 0.4413], ["O", 0.846, 0.7701, 0.5672], ["O", 0.6737, 0.9304, 0.8701], ["O", 0.0226, 0.4915, 0.2171], ["N", 0.7896, 0.951, 0.16], ["Ga", 0.9133, 0.2357, 0.8683], ["Ga", 0.5212, 0.8377, 0.4631], ["Zr", 0.4242, 0.4324, 0.7559], ["O", 0.2419, 0.8912, 0.3473], ["O", 0.1112, 0.7405, 0.5456], ["Ga", 0.0043, 0.5039, 0.8448], ["Ga", 0.7988, 0.0999, 0.2241], ["O", 0.2936, 0.226, 0.0003], ["Ga", 0.9258, 0.7513, 0.979], ["Ga", 0.3061, 0.2766, 0.167], ["Ga", 0.4471, 0.2406, 0.9667], ["Ga", 0.6876, 0.1966, 0.0334], ["Ga", 0.8255, 0.9372, 0.4654], ["O", 0.7627, 0.0665, 0.3807], ["O", 0.0442, 0.1663, 0.9499], ["O", 0.7892, 0.2927, 0.776], ["Ga", 0.9737, 0.741, 0.4743], ["O", 0.5624, 0.6198, 0.9746], ["Ga", 0.0754, 0.1425, 0.2125], ["O", 0.1153, 0.4784, 0.9727], ["O", 0.0677, 0.5399, 0.6969], ["Ga", 0.2285, 0.7684, 0.4387], ["Zr", 0.8506, 0.4485, 0.458], ["O", 0.921, 0.3406, 0.0206], ["O", 0.7074, 0.7248, 0.218], ["O", 0.6781, 0.8532, 0.415], ["Zr", 0.1173, 0.38, 0.6319], ["O", 0.9822, 0.5912, 0.4031], ["Zr", 0.3563, 0.901, 0.6713], ["Ga", 0.7456, 0.4446, 0.7518], ["O", 0.535, 0.9457, 0.2286], ["O", 0.9931, 0.6699, 0.8655], ["O", 0.5972, 0.492, 0.7741], ["O", 0.9176, 0.1038, 0.7518], ["Zr", 0.1815, 0.2406, 0.866], ["Ga", 0.9689, 0.0358, 0.9841], ["N", 0.1466, 0.1408, 0.3555], ["O", 0.9619, 0.0279, 0.5189], ["O", 0.1398, 0.2772, 0.1505], ["N", 0.9123, 0.8303, 0.3524], ["N", 0.9081, 0.9045, 0.9238], ["O", 0.0327, 0.0074, 0.1333], ["O", 0.7638, 0.749, 0.9941], ["Ga", 0.4642, 0.5111, 0.0455], ["Zr", 0.0831, 0.0177, 0.6688], ["O", 0.2897, 0.4002, 0.2836], ["O", 0.5293, 0.3171, 0.3465], ["O", 0.6182, 0.1854, 0.5443], ["O", 0.7605, 0.9756, 0.6177], ["O", 0.6293, 0.1304, 0.7479], ["N", 0.5743, 0.7165, 0.5744], ["O", 0.3314, 0.5931, 0.1059], ["Zr", 0.8194, 0.8692, 0.7439], ["Ga", 0.715, 0.7032, 0.5038], ["Zr", 0.0014, 0.1821, 0.449], ["O", 0.7492, 0.3797, 0.3329], ["Zr", 0.7747, 0.1524, 0.6574], ["O", 0.9911, 0.8649, 0.7095], ["O", 0.2289, 0.4261, 0.504], ["Ga", 0.9453, 0.8906, 0.2072], ["O", 0.6693, 0.3591, 0.0393], ["O", 0.4113, 0.593, 0.7013], ["O", 0.0182, 0.379, 0.4575], ["O", 0.3694, 0.1843, 0.5016], ["O", 0.8293, 0.2571, 0.5103], ["O", 0.2011, 0.8771, 0.7406], ["O", 0.1876, 0.1041, 0.7796], ["O", 0.2191, 0.9996, 0.5602], ["O", 0.3696, 0.4718, 0.921], ["Ga", 0.7601, 0.9127, 0.0011], ["Ga", 0.5579, 0.0346, 0.8547], ["Ga", 0.8018, 0.4398, 0.0118], ["Zr", 0.6847, 0.2285, 0.3942], ["N", 0.6562, 0.189, 0.202], ["O", 0.2514, 0.356, 0.7405], ["Ga", 0.0478, 0.3953, 0.095], ["Zr", 0.48, 0.1775, 0.6481], ["O", 0.2232, 0.6744, 0.8559], ["Ga", 0.5953, 0.364, 0.2021], ["O", 0.4533, 0.3423, 0.0993], ["Ga", 0.6714, 0.8754, 0.2537], ["O", 0.4611, 0.3552, 0.6024], ["O", 0.77, 0.6009, 0.397], ["O", 0.4617, 0.2677, 0.8127], ["Ga", 0.6727, 0.6529, 0.082], ["Zr", 0.2877, 0.0448, 0.4044], ["O", 0.4283, 0.0415, 0.7555], ["Ga", 0.2479, 0.5726, 0.9673], ["O", 0.4603, 0.7443, 0.3422], ["N", 0.5443, 0.1148, 0.0013], ["Zr", 0.1351, 0.4833, 0.3561], ["O", 0.9273, 0.1838, 0.2654], ["O", 0.3742, 0.1443, 0.233], ["O", 0.8218, 0.1351, 0.9789], ["O", 0.7291, 0.7261, 0.759], ["Zr", 0.5675, 0.6826, 0.7777], ["O", 0.0811, 0.2099, 0.6012], ["O", 0.8401, 0.5013, 0.8697], ["O", 0.4435, 0.9633, 0.5162], ["Ga", 0.5153, 0.0885, 0.1729], ["O", 0.7974, 0.5514, 0.1212], ["Zr", 0.874, 0.6425, 0.2556], ["Ga", 0.4404, 0.6305, 0.5511], ["O", 0.3378, 0.7557, 0.5529], ["O", 0.7953, 0.4851, 0.6091], ["O", 0.0297, 0.3394, 0.8021], ["Zr", 0.3993, 0.6055, 0.2794], ["O", 0.9672, 0.7453, 0.1347], ["O", 0.5455, 0.5232, 0.1906], ["O", 0.4326, 0.5263, 0.4333], ["O", 0.4633, 0.8148, 0.777], ["Zr", 0.112, 0.7258, 0.7384]]}, "structure_after_r2scan": {"lattice_angstrom": [[11.576, 0.117, -0.144], [0.117, 11.664, -0.022], [-0.144, -0.022, 11.535]], "sites_fractional": [["O", 0.2261, 0.6316, 0.3457], ["Zr", 0.3825, 0.3461, 0.4402], ["O", 0.8484, 0.7614, 0.5728], ["O", 0.6752, 0.9289, 0.8688], ["O", 0.0165, 0.4925, 0.2159], ["N", 0.7903, 0.9502, 0.1622], ["Ga", 0.9139, 0.2384, 0.8707], ["Ga", 0.5204, 0.8329, 0.4606], ["Zr", 0.4202, 0.4341, 0.7553], ["O", 0.2358, 0.8931, 0.347], ["O", 0.1142, 0.7387, 0.5465], ["Ga", 0.0018, 0.5071, 0.8431], ["Ga", 0.7984, 0.0988, 0.2251], ["O", 0.2935, 0.2303, 0.9988], ["Ga", 0.9304, 0.7524, 0.9815], ["Ga", 0.3061, 0.2775, 0.1658], ["Ga", 0.4473, 0.2439, 0.9671], ["Ga", 0.686, 0.1978, 0.0328], ["Ga", 0.8268, 0.9379, 0.4671], ["O", 0.7605, 0.0645, 0.3812], ["O", 0.0458, 0.1645, 0.9516], ["O", 0.788, 0.2938, 0.7741], ["Ga", 0.9731, 0.7377, 0.4775], ["O", 0.5607, 0.6204, 0.974], ["Ga", 0.0745, 0.1446, 0.2134], ["O", 0.1125, 0.4816, 0.975], ["O", 0.0659, 0.5407, 0.6966], ["Ga", 0.2259, 0.7688, 0.4357], ["Zr", 0.8464, 0.4475, 0.4544], ["O", 0.9199, 0.3405, 0.0181], ["O", 0.7088, 0.7268, 0.2153], ["O", 0.6787, 0.8501, 0.4176], ["Zr", 0.1152, 0.3813, 0.6312], ["O", 0.9832, 0.5907, 0.4041], ["Zr", 0.3572, 0.9027, 0.6672], ["Ga", 0.7441, 0.4455, 0.7478], ["O", 0.5367, 0.9481, 0.2282], ["O", 0.9912, 0.672, 0.8634], ["O", 0.5957, 0.4928, 0.7717], ["O", 0.9224, 0.1073, 0.7539], ["Zr", 0.1787, 0.2376, 0.8645], ["Ga", 0.9674, 0.0371, 0.9853], ["N", 0.1477, 0.1447, 0.3584], ["O", 0.9627, 0.0309, 0.5205], ["O", 0.138, 0.2773, 0.1511], ["N", 0.9132, 0.8326, 0.3575], ["N", 0.9092, 0.9045, 0.9258], ["O", 0.031, 0.008, 0.1376], ["O", 0.768, 0.7501, 0.993], ["Ga", 0.4668, 0.511, 0.0464], ["Zr", 0.085, 0.0152, 0.6709], ["O", 0.2868, 0.4008, 0.2817], ["O", 0.5263, 0.3142, 0.3477], ["O", 0.6199, 0.1846, 0.5457], ["O", 0.7661, 0.9736, 0.6197], ["O", 0.6344, 0.1278, 0.7501], ["N", 0.5747, 0.7116, 0.573], ["O", 0.3321, 0.5935, 0.1063], ["Zr", 0.8201, 0.863, 0.7461], ["Ga", 0.7165, 0.6996, 0.5055], ["Zr", 0.0026, 0.184, 0.4506], ["O", 0.7407, 0.3794, 0.3286], ["Zr", 0.7768, 0.1514, 0.6588], ["O", 0.9922, 0.8663, 0.7112], ["O", 0.2268, 0.4269, 0.5042], ["Ga", 0.9475, 0.8908, 0.212], ["O", 0.6679, 0.3594, 0.037], ["O", 0.4073, 0.5936, 0.6994], ["O", 0.0156, 0.3784, 0.4555], ["O", 0.3705, 0.1838, 0.5023], ["O", 0.8279, 0.2585, 0.5095], ["O", 0.2042, 0.8738, 0.7369], ["O", 0.1907, 0.0989, 0.7833], ["O", 0.2212, 0.0017, 0.561], ["O", 0.3691, 0.4719, 0.9215], ["Ga", 0.7624, 0.9128, 0.0025], ["Ga", 0.5589, 0.0345, 0.8543], ["Ga", 0.798, 0.4393, 0.0085], ["Zr", 0.6829, 0.2268, 0.3954], ["N", 0.6564, 0.1895, 0.201], ["O", 0.2507, 0.3529, 0.7413], ["Ga", 0.0465, 0.3965, 0.0938], ["Zr", 0.4833, 0.1804, 0.6501], ["O", 0.223, 0.6739, 0.8584], ["Ga", 0.6003, 0.3654, 0.2071], ["O", 0.4542, 0.3422, 0.1015], ["Ga", 0.6736, 0.8762, 0.2554], ["O", 0.4591, 0.355, 0.6033], ["O", 0.7706, 0.601, 0.3931], ["O", 0.4679, 0.2713, 0.8138], ["Ga", 0.6753, 0.6577, 0.0767], ["Zr", 0.2897, 0.0435, 0.4043], ["O", 0.4301, 0.0436, 0.7508], ["Ga", 0.246, 0.571, 0.9692], ["O", 0.4591, 0.7421, 0.3384], ["N", 0.5442, 0.115, 0.0003], ["Zr", 0.1335, 0.4852, 0.3565], ["O", 0.9255, 0.1835, 0.2676], ["O", 0.3737, 0.144, 0.2319], ["O", 0.8218, 0.1368, 0.9794], ["O", 0.7293, 0.7226, 0.7596], ["Zr", 0.5684, 0.6817, 0.7751], ["O", 0.0822, 0.2121, 0.6046], ["O", 0.8383, 0.5029, 0.8681], ["O", 0.4437, 0.9605, 0.5117], ["Ga", 0.5159, 0.0902, 0.1713], ["O", 0.7967, 0.5509, 0.1188], ["Zr", 0.8753, 0.641, 0.2525], ["Ga", 0.4398, 0.6289, 0.5499], ["O", 0.341, 0.7586, 0.5482], ["O", 0.7931, 0.4862, 0.6057], ["O", 0.0282, 0.3419, 0.8023], ["Zr", 0.3987, 0.6031, 0.2787], ["O", 0.9702, 0.7454, 0.1398], ["O", 0.5452, 0.5217, 0.1941], ["O", 0.4318, 0.5229, 0.4336], ["O", 0.4651, 0.816, 0.7759], ["Zr", 0.1124, 0.7265, 0.7382]]}, "run_times": ["r²SCAN and HSE06 on the channel in our DFT code, 2 runs (3 to 12 atoms): 24 to 45 s each on 16 vCPUs (AMD EPYC, Intel Xeon).", "melt, quench and vibrations of the glass with PET-MAD, 6 runs (118 atoms): 2,119 to 3,354 s each on 4 vCPUs (AMD EPYC).", "r²SCAN relaxation of the glass in our DFT code, 6 runs (118 atoms): 194 to 654 s each on 16 vCPUs (AMD EPYC).", "levels of the glass in our DFT code, once with HSE06 and twice with dielectric-dependent PBE0, 6 runs (118 atoms): 356 to 758 s each on 16 vCPUs (AMD EPYC, Intel Xeon).", "melt and quench of the film with PET-MAD, 16 runs (143 atoms): 2,160 to 3,757 s each on 4 vCPUs (AMD EPYC).", "relaxation of the sheet on the film with PET-MAD and D3, 16 runs (179 atoms): 588 to 1,234 s each on 4 vCPUs (AMD EPYC).", "r²SCAN+rVV10 relaxation of the stack in our DFT code, 16 runs (179 atoms): 93 to 148 s each on 16 vCPUs (AMD EPYC, Intel Xeon)."]}